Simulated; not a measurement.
{"formula": "HfRh3Ga2", "space_group": "P-3m1", "property": "optical response and colour of a metal", "method": {"name": "r²SCAN", "program": "dft", "known_error": "In our tests on 21 metals, its reflectance near 633 nm missed the measured one by 4 percentage points in the median, but by 19 to 28 in copper, TiN and AuAl₂, and in an earlier test by 38 in VN."}, "notes": ["The spectrum is that of independent particles, without local fields or spin–orbit coupling. The free electrons' damping isn't calculated, but taken as 0.1 eV. The transitions between bands are smeared by 0.1 eV, and their lifetimes, which would smooth peaks and dips, are left out.", "A reflectance is a flat surface's at normal incidence, and the colour is that of its mirror reflection in daylight. They and ε are means over polarisations. The film is free-standing and has that mean ε, and the sunlight is AM1.5G. The sphere is far smaller than the wavelength, and a value for a range is a mean over photon energy. The dip is the lowest clear local minimum from 390 to 750 nm, and its place is only rough.", "The lowest plasmon is taken as the first energy at which ε₁ rises through zero with an ε₂ under 2, or under 5 if that zero is sharp. The strongest peak of energy loss can lie far higher. Over 8 eV ε₁ often grazes zero, so the plasmon can be many eV wide, and another zero could have counted. Its energy hasn't been tested against measurement."], "values": {"unscreened_plasma_energy_of_free_electrons_eV": 3.51, "least_unscreened_plasma_energy_over_polarisations_eV": 2.72, "polarisation_of_plasmon_and_onset": "across c", "lowest_plasmon_eV": 15.78, "interband_onset_eV": null, "reflectance_percent": {"450 nm": 40, "550 nm": 43, "633 nm": 45, "650 nm": 45}, "permittivity_at_633_nm": {"ε1": 5.9, "ε2": 15}, "dip_in_reflectance": {"wavelength_nm": 470, "reflectance_percent": 39}, "interband_ε2": {"0.5 eV": 33, "0.75 eV": 25, "1 eV": 16, "1.25 eV": 15, "1.5 eV": 21, "2 eV": 15, "3 eV": 13, "5 eV": 13}, "colour_CIELAB": {"L*": 72, "a*": 0, "b*": 4, "C*": 4}, "sunlight_absorbed_by_an_opaque_piece_percent": 52, "daylight_through_a_10_nm_film_percent": 30, "width_of_hyperbolic_range_eV": 0.0, "absorption_of_a_small_sphere_in_water_um2_per_um3": {"400 to 700 nm": 12, "700 to 1350 nm": 6.0}, "mean_interband_ε2_from_800_to_2500_nm": 20}, "structure": {"cell": {"a": 4.368, "c": 10.702}, "sites": [["Hf", "2d", "1/3", "2/3", 0.1727], ["Rh", "2c", 0, 0, 0.264], ["Rh", "2d", "1/3", "2/3", 0.424], ["Rh", "2d", "1/3", "2/3", 0.9176], ["Ga", "1a", 0, 0, 0], ["Ga", "1b", 0, 0, 0.5], ["Ga", "2d", "1/3", "2/3", 0.666]], "relaxed_in": "r²SCAN", "starting_structure": "a calculated one from the Alexandria database"}, "ground_state": {"method": "r²SCAN", "program": "dft", "energy_above_hull_meV_per_atom": 33, "magnetic_order": "none"}, "notes_on_the_results": {"notes": ["The free electrons' plasma energy is 3.51 eV (3.8 across c and 2.7 along c). The plasmon is given for light polarised across c, where the crystal conducts best. That polarisation's ε₁ first rises through zero at 1.02 eV, but with an ε₂ of 16 that is too damped to count as a plasmon. The lowest zero that is sharp, or has little loss, is the plasmon at 15.78 eV.", "Up to 8 eV, the mean ε₂ of the transitions between bands has local peaks of 21 at 1.6 eV and 15 at 3.6 eV. For light polarised across c, the ε₂ of the transitions between bands is already over 1 at 0.3 eV, the lowest energy that is looked at, so no onset is given. A clear window, in which it stays under 1 just above the plasmon, is looked for only where the plasmon lies under 5 eV.", "At 633 nm, depending on the polarisation, it reflects 44% across c and 46% along c, a contrast of 2 points.", "Between 0.5 and 5 eV, a small sphere of it in water absorbs with its most prominent peak at 1.06 eV, where its cross-section for each volume is 6.2 μm² per μm³ and ε is 1.6 + 15i for the polarisation that absorbs most. By 5 eV that cross-section has risen further, to 35. The sphere's plasmon needs ε₁ near −3.5 and a small ε₂.", "From 0.93 eV to 1.02 eV, ε₁ is negative for one polarisation and positive for another, and that is the widest of several such stretches. But to count as hyperbolic it has to be larger in size than ε₂ in both, and no such range is 0.05 eV wide. Within that stretch it comes nearest at 0.98 eV, where ε is −1.9 + 16i across c and 1.7 + 20i along c."]}, "run_times": {"this_property": ["r²SCAN single point with independent-particle optics (12 atoms, 400 k-points, 199 bands, k·p interpolation between the k-points): 2.4 min on 4 vCPUs (AMD EPYC)."]}}